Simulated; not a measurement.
{"formula": "Pd3ScO6", "space_group": "Cmmm", "property": "Bader charges", "method": {"name": "r²SCAN, with Bader's analysis of the density", "program": "our DFT code", "known_error": "In our tests on over 100 crystals, our DFT code's and VASP's mean charges of an element differed by 0.01 e in the median, and by about 0.3 e at most, in perchlorates, where our DFT code's match a calculation with all the electrons."}, "notes": ["Sites are numbered by element in the order of the structure's list, and are given only where an element's atoms differ by 0.05 e or more.", "A Bader charge is not an oxidation state: in a salt it's usually smaller, and in an alloy it also counts how the atoms share the space.", "Our own script averages the atoms' charges, and gives any maximum of the density on a bond between two like atoms of a non-metal or metalloid to those atoms.", "Electrons between the atoms, as in an electride, count as an atom's unless the density has a maximum there.", "The remaining notes are on the crystal's structure and ground state.", "Without a U, r²SCAN can turn an insulating oxide or halide with moments into a metal.", "r²SCAN can give a metal moments that are too large, or that the real one lacks, and can choose the wrong order."], "caution": "The crystal's structure or ground state is in some doubt; see the notes after the results.", "structure": {"cell": {"a": 6.932, "b": 9.877, "c": 3.325}, "sites": [["Pd", "2a", 0, 0, 0], ["Pd", "4f", 0.25, 0.25, 0.5], ["Sc", "2b", 0.5, 0, 0], ["O", "4j", 0, 0.3561, 0.5], ["O", "8p", 0.2166, 0.1269, 0]], "relaxed_in": "r²SCAN", "starting_structure": "a calculated one from the Alexandria database"}, "values": {"mean_charges_e": {"Pd": 1.23, "Sc": 2.15, "O": -0.97}, "charges_of_unlike_sites_e": {"Pd1": 0.98, "Pd2": 1.35, "O1": -1.05, "O2": -0.93}, "mean_basin_volumes_Å3": {"Pd": 13.6, "Sc": 8.6, "O": 10.7}}, "ground_state": {"method": "r²SCAN", "program": "our DFT code", "energy_above_hull_meV_per_atom": 41, "magnetic_order": "antiferromagnetic", "kind_of_order_is_decided_in_this_method": false}, "notes_on_the_results": {"notes": ["The remaining notes are on the crystal's structure and ground state.", "The magnetic order is undecided, since the lowest states are too close to rank with confidence."]}, "run_times": {"this_property": ["Our DFT code, r²SCAN single point with Bader charges (10 atoms, 768 k-points, spin-polarised): 56 s on 16 vCPUs (Intel Xeon)."]}}